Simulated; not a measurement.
{"formula": "LaZr2Zn9", "space_group": "R-3m", "property": "relaxed structure and formation energy", "method": {"name": "r²SCAN", "program": "dft", "known_error": "On alloys and other crystals with few anions or none in our tests, it missed measured formation enthalpies by 0.05 eV per atom and volumes by 1.5% on average. Its competing phases and elements may have used any of our builds. Put on one zero, their energies agreed within 0.13 meV per atom in nine of ten, but about one magnetic run in fifty ended in another state."}, "notes": ["A learned potential took the relaxation's first steps, and DFT finished it. No distortion of lower symmetry was looked for, except any that an order of spins or orbitals brings, so the crystal may be unstable against one.", "The hull is built from a list of measured and predicted phases of these elements, in the same method. Most of those were relaxed by a learned potential and then loosely by DFT, which in a few left the potential's cell as it was.", "In our tests the cohesive energies of 22 transition metals missed by 0.4 eV per atom on average, and a compound carries its elements' errors in proportion.", "The states at the Fermi level are averaged over about 0.1 eV.", "A label such as Zn1 counts that element's sites, in the structure's order.", "Our list of phases has no other structure of this formula, so none was compared.", "r²SCAN can give a metal moments that are too large, or that the real one lacks, and can choose the wrong order."], "structure": {"cell": {"a": 5.299, "c": 25.307}, "sites": [["La", "3a", 0, 0, 0], ["Zr", "6c", 0, 0, 0.1455], ["Zn", "3b", 0, 0, 0.5], ["Zn", "6c", 0, 0, 0.3356], ["Zn", "18h", 0.1629, 0.8371, 0.2475]], "relaxed_in": "r²SCAN", "before_relaxation": {"source": "a calculated one from the Alexandria database", "space_group": "R-3m", "cell": {"a": 5.355, "c": 25.474}, "sites": [["La", "3a", 0, 0, 0], ["Zr", "6c", 0, 0, 0.1451], ["Zn", "3b", 0, 0, 0.5], ["Zn", "6c", 0, 0, 0.3357], ["Zn", "18h", 0.1625, 0.8375, 0.247]]}}, "values": {"formation_energy_eV_per_atom": -0.357, "energy_above_hull_meV_per_atom": 4, "cohesive_energy_eV_per_atom": 2.74, "band_gap_eV": 0.0, "states_at_fermi_level_per_eV_per_atom": 0.42, "unenhanced_sommerfeld_coefficient_mJ_per_K2_per_mol_of_atoms": 1.0, "density_g_per_cm3": 7.36, "volume_Å3_per_atom": 17.1, "magnetic_order": "ferromagnetic", "kind_of_order_is_decided_in_this_method": true, "net_moment_μB_per_formula_unit": 2.34, "dimensions_of_bonding": 3, "is_polar": false, "nearest_neighbours_Å": {"Zn–Zn": 2.58, "Zr–Zn": 2.98, "La–Zn": 3.06}, "neighbours": {"La": "18 Zn (6 at 3.06 and 12 at 3.43 Å) and 2 Zr at 3.68 Å", "Zr": "12 Zn (3 at 2.98, 6 at 3.05 and 3 at 3.11 Å), 3 Zr at 3.24 Å and 1 La at 3.68 Å", "Zn1": "6 Zn at 2.58 Å and 6 Zr at 3.11 Å [icosahedron]", "Zn2": "9 Zn (3 at 2.63, 3 at 2.68 and 3 at 3.06 Å) and 3 La at 3.06 Å", "Zn3": "7 Zn at 2.58 to 2.71 Å, 3 Zr (1 at 2.98 and 2 at 3.05 Å) and 2 La at 3.43 Å [icosahedron]"}, "lowest_mixture_of_other_formulas": [{"formula": "ZrZn2", "space_group": "Fd-3m", "share_of_atoms": 0.5, "formation_energy_eV_per_atom": -0.374, "structure_is_from": "the Materials Project"}, {"formula": "LaZn4", "space_group": "Cmcm", "share_of_atoms": 0.292, "formation_energy_eV_per_atom": -0.372, "structure_is_from": "the Materials Project"}, {"formula": "La3Zn22", "space_group": "I4_1/amd", "share_of_atoms": 0.208, "formation_energy_eV_per_atom": -0.314, "structure_is_from": "the Materials Project"}], "energy_above_that_mixture_meV_per_atom": 4}, "notes_on_the_results": {"notes": ["The formation energy is relative to double hcp La, ω-Zr (lower in r²SCAN than its usual form) and hcp Zn.", "The relaxed crystal is itself among the listed phases, one from Alexandria."]}, "run_times": {"relaxation_and_ground_state": ["The learned potential PET-MAD, first guess at the structure, which DFT may not use (12 atoms): 14 s on 4 vCPUs (AMD EPYC).", "r²SCAN single point, 3 runs (12 atoms): from 12 s (49 k-points, spin-polarised) to 20 s (256 k-points, spin-polarised, light settings) on 4 vCPUs (AMD EPYC), summing to 44 s.", "r²SCAN single point, 11 runs (spin-polarised): from 12 s (24 atoms, 128 k-points, light settings) to 2.9 min (48 atoms, 256 k-points) on 16 vCPUs (AMD EPYC), summing to 7.2 min.", "r²SCAN relaxation, 5 runs (spin-polarised): from 12 s (12 atoms, 196 k-points, 5 steps) to 80 s (48 atoms, 54 k-points, 4 steps) on 16 vCPUs (AMD EPYC), summing to 2.8 min.", "r²SCAN single point (12 atoms, 256 k-points, spin-polarised, light settings): 2.5 min on 4 vCPUs (AMD EPYC).", "r²SCAN single point with band energies (12 atoms, 1,024 k-points, bands at 150 k-points, spin-polarised): 31 s on 16 vCPUs (AMD EPYC).", "Together these used 3.0 vCPU-hours."]}}